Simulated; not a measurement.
{"formula": "Ag2CdSnS4", "space_group": "Pm", "property": "band gap", "method": {"name": "HSE06, without phonons or spin–orbit coupling, but for the values that name the coupling", "program": "dft", "known_error": "In our tests on 80 compounds of Cu or Ag, HSE06 missed the measured gap by 0.35 eV on average, and was usually too narrow."}, "notes": ["The change that spin–orbit coupling makes to the gap is from HSE06 made self-consistent with it.", "The remaining notes are on the crystal's structure and ground state.", "r²SCAN+rVV10 puts Cu's and Ag's filled d levels too high, so such a compound's gap is typically 0.6 to 1.1 eV too narrow, and can close."], "caution": "The crystal's structure or ground state is in some doubt; see the notes after the results.", "values": {"band_gap_eV": 0.42, "gap_type": "direct", "valence_top_at": "Γ", "conduction_bottom_at": "Γ", "least_direct_gap_eV": 0.42, "band_gap_with_spin_orbit_eV": 0.42, "least_direct_gap_with_spin_orbit_eV": 0.42}, "structure": {"cell": {"a": 6.756, "b": 3.995, "c": 7.219, "beta": 90.7}, "sites": [["Ag", "1a", 0, 0, 0], ["Ag", "1a", 0.491, 0, 0.6425], ["Cd", "1b", 0.031, 0.5, 0.5037], ["Sn", "1b", 0.5033, 0.5, 0.1746], ["S", "1a", 0.1285, 0, 0.6801], ["S", "1a", 0.626, 0, -0.0035], ["S", "1b", 0.1512, 0.5, 0.17], ["S", "1b", 0.6471, 0.5, 0.4773]], "relaxed_in": "r²SCAN+rVV10", "starting_structure": "a calculated one from the Materials Project"}, "ground_state": {"method": "r²SCAN+rVV10", "program": "dft", "energy_above_hull_meV_per_atom": 74, "band_gap_eV": 0.0, "band_gap_with_spin_orbit_eV": 0.0, "magnetic_order": "none"}, "notes_on_the_results": {"notes": ["The remaining notes are on the crystal's structure and ground state.", "Another structure of this formula, one from OQMD in space group Pc, lies 68 meV per atom below the crystal."]}, "run_times": {"this_property": ["HSE06 single point with band energies, 4 runs (8 atoms): from 27 s (48 k-points, bands at 3 k-points) to 52 s (105 k-points, bands at 7 k-points) on 16 vCPUs, summing to 2.8 min.", "HSE06 single point, 2 runs (8 atoms): 54 s (105 k-points) and 56 s (48 k-points) on 16 vCPUs (AMD EPYC).", "HSE06+SOC single point with band energies, 2 runs (8 atoms, 48 k-points): 2.1 min (bands at 1 k-point) and 4.4 min (bands at 5 k-points) on 16 vCPUs (AMD EPYC).", "Together these used 2.9 vCPU-hours."]}}